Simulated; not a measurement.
{"material": "amorphous SiO₂/largely crystalline HfO₂ with an oxide layer of 75% Tc and 25% Nb", "family": "dipole layers between amorphous silica and largely crystalline hafnia", "design": {"dopant": "Nb", "codopant": "Tc", "share": 75}, "added_cations_1e14_per_cm2": {"Nb": 1.81, "Tc": 5.44}, "method": "Learned potentials made this structure. NEP89 quenched the two films, and PET-MAD relaxed them, and then, with every mass set to 25 u, melted the middle of the stack at 5000 K, held it at 3200 K for 4.5 ps, cooled it to 1400 K in 9 ps and then to 100 K, and relaxed it. r²SCAN at 500 eV (PAW, Γ point, dipole correction) then relaxed it for up to 12 steps, towards 0.12 eV/Å. Atoms tagged 0 stayed where the potentials put them, and those tagged 2 moved as one body. The undoped stacks' and crystalline oxides' values were calculated beforehand in the DFT code, with the same PAW files. A threshold shift is the vacuum step of a blank, which is the same stack with a layer of HfO₂, less this stack's. In trials with Tc alone, no chain of bonds joined the silica to the hafnia in 8 of 11 cells. The shift of such a cell is that of two separate faces with the oxide between them, and not of a bonded gate stack.", "check_against_measurements": "This method missed its check: for six elements, differences between mean shifts were 0.32 V off, where 0.25 was allowed and predicting no change gives 0.44. That supports a large change's direction, and not its size. The other quantities are unchecked. No measured shift was compared for Nb. No measured shift was compared for Tc.", "limits": "There is no silicon channel, gate metal or fixed charge, and the layer was put at the interface by hand. The potentials have no explicit long-range electrostatics. PET-MAD's energies favour large dipoles more than r²SCAN's do, so it probably exaggerates differences between layers. The slab's free faces can set its gap. The melt's height is fixed by an assumed volume for each oxide, which the added thickness mostly repeats.", "note": "This is one small glass. Its step scatters from glass to glass by 0.6 to 1.2 V, depending on the layer, so only the mean of many is a prediction. A state's shares are as the DFT code divides it among the atoms, and another division would give other shares.", "zero_of_the_shifts": "The blank only adds HfO₂ to HfO₂, which should shift nothing, yet its vacuum step lies 0.26 ± 0.05 V from that of the stack with no layer, for an unknown cause. So the zero of these shifts is unsure by about that much, and those from the blank were mostly more negative than the measured ones.", "r2SCAN": {"vacuum_step_hafnia_less_silica_eV": -1.921, "slab_gap_eV": 0.979, "highest_filled_state_shares": {"Si": 0.0, "O": 0.96, "Hf": 0.04, "Tc": 0.0, "Nb": 0.0}, "lowest_empty_state_shares": {"Si": 0.0, "O": 0.5, "Hf": 0.02, "Tc": 0.47, "Nb": 0.01}, "threshold_shift_V": 0.377, "largest_force_left_eV_per_angstrom": 0.358, "dopants": {"Nb": {"effective_coordination_number": 4.44, "oxygen_bond_angstrom": 1.914, "share_of_its_oxygens_on_Si": 0.0, "share_of_its_oxygens_on_Hf": 0.67}, "Tc": {"effective_coordination_number": 3.9, "oxygen_bond_angstrom": 1.725, "share_of_its_oxygens_on_Si": 0.0, "share_of_its_oxygens_on_Hf": 0.33}}, "Si_O_Si_bridges": 48, "oxygens_on_one_Si": 0, "O_O_bonds": 0}, "structure_from_the_learned_potentials": {"cell_angstrom": [10.5, 10.5, 32.0], "elements": "Si O Si Si Si O O O O Si O O Si O O O O O Si O O Si O O Si Si O Si O Si O O O O Si O O Si O Si O O O Si Si O Si Si Si O Si O O O Si O O O O O O O O Si O O O O O Si O O Hf O Hf O O O O O O Hf O O O Hf Hf O Hf O O Hf Hf Hf O O Hf O Hf O O Hf Hf Hf O Hf O O O Hf O O Hf Hf Hf O O O O O O Hf O O Hf O O O O O O O O O O Hf O O Hf Hf O O O O O Tc Nb O O O O O O Tc O O O O O O O O O O Tc Tc O O O O O Tc O Tc O O O Nb", "tags": "0000100111000100000111001101100111011011100001101100001110011011110010002212121222122121222221112111211221222211221221211221112222211111121111111111111111111111111111111111111111", "positions_angstrom": [[8.664, 9.329, 6.364], [10.185, 8.838, 6.303], [7.684, 6.596, 6.217], [7.259, 2.282, 8.643], [7.869, 8.85, 11.759], [2.057, 10.131, 6.285], [5.978, 1.662, 7.85], [2.678, 5.512, 11.37], [4.442, 7.368, 12.048], [2.8, 2.384, 9.202], [9.453, 3.037, 5.371], [3.985, 9.291, 7.761], [4.941, 5.082, 6.391], [10.124, 10.402, 9.563], [10.035, 4.465, 7.62], [1.264, 8.725, 8.349], [8.048, 9.364, 7.884], [1.68, 3.224, 8.417], [7.469, 8.053, 8.684], [3.654, 9.749, 12.708], [3.58, 7.296, 9.594], [2.068, 9.905, 12.318], [6.226, 5.941, 5.874], [8.746, 0.332, 5.754], [5.28, 4.347, 9.3], [3.944, 6.364, 10.891], [8.416, 2.32, 7.528], [9.16, 0.771, 10.554], [4.175, 3.182, 9.412], [5.539, 1.998, 6.304], [4.389, 0.881, 6.033], [0.36, 6.166, 12.446], [0.093, 7.984, 10.582], [7.872, 1.399, 9.827], [3.386, 0.126, 7.075], [2.226, 2.048, 10.651], [0.504, 4.91, 10.081], [2.026, 5.938, 6.238], [8.558, 10.31, 11.697], [4.844, 8.935, 11.924], [6.774, 3.729, 9.183], [6.88, 1.986, 5.381], [7.811, 8.13, 5.616], [4.512, 8.522, 9.062], [0.859, 4.606, 8.534], [10.095, 1.902, 11.219], [1.096, 2.116, 11.797], [1.22, 8.806, 6.728], [1.147, 5.05, 11.578], [5.16, 5.346, 10.558], [9.922, 4.499, 5.991], [8.8, 5.603, 5.595], [1.813, 5.718, 7.839], [5.887, 7.891, 8.543], [10.49, 7.719, 12.192], [1.092, 3.634, 12.378], [6.392, 9.033, 12.435], [4.932, 5.23, 7.994], [3.539, 5.602, 5.772], [1.952, 9.773, 10.69], [1.507, 0.869, 12.77], [0.9, 5.006, 5.474], [4.83, 9.442, 10.369], [0.731, 9.228, 9.766], [7.78, 8.188, 10.264], [8.934, 7.961, 12.624], [4.967, 3.49, 6.08], [1.839, 7.519, 5.985], [1.07, 8.736, 12.906], [8.409, 1.913, 5.957], [7.998, 6.759, 7.832], [3.024, 1.074, 8.318], [6.191, 5.174, 25.104], [7.302, 3.424, 24.813], [3.517, 6.25, 20.894], [10.024, 10.422, 24.616], [1.26, 1.656, 23.024], [7.633, 1.675, 26.627], [3.062, 7.339, 19.108], [4.824, 1.672, 26.579], [10.023, 3.417, 24.611], [3.526, 10.421, 26.202], [3.539, 4.564, 22.106], [2.054, 10.421, 24.81], [7.304, 10.426, 24.814], [0.944, 7.448, 19.281], [0.939, 1.671, 25.092], [8.653, 8.196, 22.351], [0.941, 8.672, 25.095], [2.382, 8.672, 26.625], [2.382, 1.674, 26.618], [8.779, 3.422, 26.2], [0.941, 5.17, 25.094], [8.729, 3.508, 22.703], [8.524, 1.586, 23.164], [5.13, 7.079, 21.48], [6.192, 8.676, 25.102], [6.237, 5.046, 22.988], [6.89, 1.596, 20.086], [0.919, 5.237, 22.993], [4.775, 10.424, 24.619], [10.314, 6.901, 22.289], [8.903, 10.258, 22.594], [8.778, 10.424, 26.202], [7.635, 5.173, 26.629], [1.676, 10.352, 22.241], [10.076, 1.672, 26.572], [4.825, 5.173, 26.578], [2.053, 6.922, 24.811], [6.188, 1.675, 25.103], [3.41, 7.528, 16.596], [5.022, 2.851, 20.142], [3.527, 6.921, 26.203], [3.524, 3.422, 26.202], [5.312, 10.242, 22.43], [10.022, 6.92, 24.612], [4.825, 8.671, 26.575], [1.03, 2.082, 19.117], [2.382, 5.171, 26.624], [5.025, 5.452, 16.91], [8.568, 6.544, 17.801], [8.781, 6.922, 26.203], [7.635, 8.678, 26.629], [5.602, 1.679, 22.931], [1.562, 3.572, 22.083], [6.202, 1.841, 18.178], [4.774, 6.922, 24.619], [10.077, 5.17, 26.568], [4.774, 3.422, 24.62], [2.054, 3.423, 24.807], [10.077, 8.667, 26.571], [1.779, 4.523, 20.24], [6.291, 8.686, 23.074], [3.475, 9.68, 22.318], [0.638, 8.828, 22.985], [6.998, 6.87, 22.293], [10.211, 3.257, 21.538], [7.303, 6.925, 24.819], [4.969, 3.691, 18.126], [5.238, 3.514, 22.206], [6.986, 4.416, 18.442], [4.497, 5.406, 19.286], [6.079, 2.58, 11.8], [0.233, 9.24, 18.81], [7.249, 0.044, 21.371], [0.411, 1.89, 15.931], [1.254, 4.144, 18.465], [2.908, 3.864, 17.785], [7.868, 1.087, 16.328], [2.263, 10.378, 20.101], [2.02, 1.703, 15.509], [6.442, 4.293, 13.896], [2.958, 2.057, 21.307], [3.49, 1.165, 19.874], [9.974, 1.84, 14.544], [3.607, 1.507, 18.24], [3.962, 3.183, 13.4], [9.9, 6.715, 20.282], [8.688, 1.175, 19.22], [7.234, 3.181, 21.294], [5.014, 0.302, 20.316], [5.288, 2.887, 16.231], [5.358, 10.362, 16.505], [6.084, 1.419, 14.376], [6.198, 1.291, 16.281], [8.248, 5.476, 19.042], [5.677, 7.874, 18.061], [8.714, 5.588, 22.586], [10.305, 0.121, 21.166], [7.351, 6.286, 20.326], [1.704, 7.25, 21.181], [5.625, 2.913, 13.388], [0.952, 5.917, 17.976], [4.386, 6.848, 17.783], [0.21, 3.427, 16.772], [10.467, 0.624, 17.063], [9.553, 4.345, 19.179], [10.423, 0.57, 19.199]]}, "structure_after_r2SCAN": {"cell_angstrom": [10.5, 10.5, 32.0], "elements": "Si O Si Si Si O O O O Si O O Si O O O O O Si O O Si O O Si Si O Si O Si O O O O Si O O Si O Si O O O Si Si O Si Si Si O Si O O O Si O O O O O O O O Si O O O O O Si O O Hf O Hf O O O O O O Hf O O O Hf Hf O Hf O O Hf Hf Hf O O Hf O Hf O O Hf Hf Hf O Hf O O O Hf O O Hf Hf Hf O O O O O O Hf O O Hf O O O O O O O O O O Hf O O Hf Hf O O O O O Tc Nb O O O O O O Tc O O O O O O O O O O Tc Tc O O O O O Tc O Tc O O O Nb", "tags": "0000100111000100000111001101100111011011100001101100001110011011110010002212121222122121222221112111211221222211221221211221112222211111121111111111111111111111111111111111111111", "positions_angstrom": [[8.664, 9.329, 6.364], [10.185, 8.838, 6.303], [7.684, 6.596, 6.217], [7.259, 2.282, 8.643], [7.866, 8.849, 11.755], [2.057, 10.131, 6.285], [5.978, 1.662, 7.85], [2.68, 5.508, 11.382], [4.43, 7.381, 12.047], [2.798, 2.382, 9.202], [9.453, 3.037, 5.371], [3.985, 9.291, 7.761], [4.941, 5.082, 6.391], [10.127, 10.409, 9.554], [10.035, 4.465, 7.62], [1.264, 8.725, 8.349], [8.048, 9.364, 7.884], [1.68, 3.224, 8.417], [7.469, 8.053, 8.684], [3.643, 9.756, 12.716], [3.575, 7.298, 9.597], [2.053, 9.909, 12.322], [6.226, 5.941, 5.874], [8.746, 0.332, 5.754], [5.269, 4.351, 9.298], [3.938, 6.369, 10.891], [8.416, 2.32, 7.528], [9.163, 0.77, 10.548], [4.168, 3.185, 9.427], [5.539, 1.998, 6.304], [4.389, 0.881, 6.033], [0.362, 6.17, 12.443], [0.085, 7.992, 10.583], [7.871, 1.406, 9.836], [3.386, 0.126, 7.075], [2.226, 2.038, 10.654], [0.505, 4.911, 10.082], [2.026, 5.938, 6.238], [8.571, 10.301, 11.691], [4.837, 8.949, 11.921], [6.76, 3.713, 9.22], [6.88, 1.986, 5.381], [7.811, 8.13, 5.616], [4.512, 8.522, 9.062], [0.859, 4.606, 8.534], [10.091, 1.9, 11.225], [1.095, 2.116, 11.794], [1.22, 8.806, 6.728], [1.145, 5.05, 11.576], [5.152, 5.345, 10.563], [9.922, 4.499, 5.991], [8.8, 5.603, 5.595], [1.813, 5.718, 7.839], [5.887, 7.891, 8.543], [10.479, 7.719, 12.188], [1.088, 3.634, 12.375], [6.388, 9.041, 12.43], [4.932, 5.23, 7.994], [3.539, 5.602, 5.772], [1.943, 9.774, 10.698], [1.488, 0.871, 12.784], [0.9, 5.006, 5.474], [4.818, 9.446, 10.367], [0.729, 9.232, 9.763], [7.775, 8.187, 10.265], [8.921, 7.95, 12.624], [4.967, 3.49, 6.08], [1.839, 7.519, 5.985], [1.058, 8.736, 12.91], [8.409, 1.913, 5.957], [7.998, 6.759, 7.832], [3.024, 1.074, 8.318], [5.909, 4.879, 25.559], [7.02, 3.129, 25.269], [3.192, 5.954, 21.34], [9.742, 10.127, 25.071], [1.05, 1.372, 23.464], [7.351, 1.38, 27.083], [2.713, 7.106, 19.53], [4.542, 1.376, 27.035], [9.741, 3.122, 25.067], [3.244, 10.126, 26.658], [3.25, 4.222, 22.514], [1.772, 10.126, 25.266], [7.022, 10.131, 25.269], [0.577, 7.051, 19.68], [0.657, 1.376, 25.548], [8.37, 7.914, 22.822], [0.659, 8.376, 25.551], [2.1, 8.377, 27.081], [2.1, 1.379, 27.074], [8.497, 3.126, 26.656], [0.659, 4.875, 25.549], [8.468, 3.221, 23.163], [8.237, 1.304, 23.673], [4.773, 6.804, 21.973], [5.91, 8.38, 25.557], [5.945, 4.778, 23.444], [6.576, 1.366, 20.492], [0.633, 4.939, 23.441], [4.493, 10.129, 25.075], [10.013, 6.595, 22.751], [8.572, 9.992, 23.056], [8.496, 10.129, 26.658], [7.353, 4.878, 27.085], [1.288, 10.07, 22.682], [9.794, 1.377, 27.027], [4.543, 4.878, 27.034], [1.771, 6.626, 25.267], [5.906, 1.38, 25.558], [3.255, 7.616, 17.049], [4.785, 2.613, 20.635], [3.245, 6.626, 26.659], [3.242, 3.126, 26.658], [5.085, 9.994, 22.851], [9.74, 6.625, 25.067], [4.543, 8.376, 27.031], [0.515, 1.756, 19.473], [2.1, 4.876, 27.08], [4.486, 5.256, 17.324], [8.446, 6.466, 18.335], [8.499, 6.627, 26.659], [7.353, 8.383, 27.084], [5.306, 1.403, 23.377], [1.276, 3.291, 22.521], [5.993, 1.81, 18.614], [4.492, 6.627, 25.074], [9.795, 4.875, 27.024], [4.492, 3.127, 25.076], [1.772, 3.128, 25.262], [9.795, 8.372, 27.027], [1.422, 4.232, 20.688], [5.983, 8.41, 23.522], [3.188, 9.777, 22.418], [0.414, 8.498, 23.458], [6.691, 6.588, 22.75], [9.933, 2.942, 21.993], [7.021, 6.63, 25.274], [4.684, 3.522, 18.644], [4.997, 3.243, 22.64], [6.654, 4.443, 18.738], [4.182, 5.166, 19.769], [5.64, 1.63, 11.888], [-0.219, 8.814, 19.237], [6.952, -0.192, 21.865], [0.19, 1.475, 16.308], [0.939, 3.728, 18.925], [2.632, 3.416, 18.352], [7.732, 1.612, 16.696], [1.83, 9.932, 20.31], [1.802, 1.181, 15.971], [6.308, 3.799, 13.451], [2.517, 1.746, 21.426], [3.171, 0.556, 20.347], [9.831, 1.446, 14.875], [3.307, 1.05, 18.762], [3.755, 2.8, 13.521], [9.58, 6.326, 20.753], [8.298, 0.71, 19.616], [7.001, 2.886, 21.755], [4.852, -0.029, 20.667], [4.928, 2.73, 16.668], [5.631, 10.296, 17.009], [5.886, 1.244, 14.734], [6.077, 1.358, 16.609], [7.982, 5.322, 19.464], [5.419, 7.525, 18.65], [8.413, 5.296, 23.065], [10.006, -0.166, 21.622], [7.049, 6.02, 20.805], [1.362, 6.959, 21.595], [5.38, 2.399, 13.369], [0.687, 5.512, 18.398], [4.032, 6.696, 18.216], [0.055, 3.045, 17.088], [10.131, 0.246, 17.45], [9.169, 4.062, 19.535], [10.024, 0.168, 19.551]]}, "run_times": ["melt and quench of 2 cells with the learned potential PET-MAD, 64 runs (178 atoms): 2,289 to 5,426 s each on 4 vCPUs (AMD EPYC, Intel Xeon).", "r²SCAN relaxation, 127 runs (178 atoms): 216 to 880 s each on 16 vCPUs (AMD EPYC, Intel Xeon).", "HSE06 single point, 4 runs (178 atoms): 954 to 1,669 s each on 16 vCPUs (AMD EPYC, Intel Xeon)."]}